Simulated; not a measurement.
{"formula": "Sc2PBr2", "space_group": "P-3m1", "property": "Bader charges", "method": {"name": "r²SCAN+rVV10, with Bader's analysis of the density", "program": "our DFT code", "known_error": "In our tests on over 100 crystals, our DFT code's and VASP's mean charges of an element differed by 0.01 e in the median, and by about 0.3 e at most, in perchlorates, where our DFT code's match a calculation with all the electrons."}, "notes": ["A Bader charge is not an oxidation state: in a salt it's usually smaller, and in an alloy it also counts how the atoms share the space.", "Our own script averages the atoms' charges, and gives any maximum of the density on a bond between two like atoms of a non-metal or metalloid to those atoms.", "Electrons between the atoms, as in an electride, count as an atom's unless the density has a maximum there."], "values": {"mean_charges_e": {"Sc": 1.69, "P": -1.93, "Br": -0.73}, "mean_basin_volumes_Å3": {"Sc": 10.8, "P": 27.1, "Br": 33.7}}, "structure": {"cell": {"a": 3.756, "c": 9.51}, "sites": [["Sc", "2d", "1/3", "2/3", 0.1495], ["P", "1a", 0, 0, 0], ["Br", "2d", "1/3", "2/3", 0.6695]], "relaxed_in": "r²SCAN+rVV10", "starting_structure": "a calculated one, made by putting other elements into a structure from the Materials Project or the Crystallography Open Database and relaxing it with the learned potential PET-OMat"}, "ground_state": {"method": "r²SCAN+rVV10", "program": "our DFT code", "energy_above_hull_meV_per_atom": 0, "magnetic_order": "none"}, "run_times": {"this_property": ["Our DFT code, r²SCAN+rVV10 single point with Bader charges (5 atoms, 882 k-points): 22 s on 4 vCPUs (Intel Xeon)."]}}